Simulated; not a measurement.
{"formula": "Tl2CoBr2F2", "space_group": "C2/m", "property": "Bader charges", "method": {"name": "r²SCAN+U+rVV10 (U = 2.3 eV on Co), with Bader's analysis of the density", "program": "our DFT code", "known_error": "In our tests on over 100 crystals, our DFT code's and VASP's mean charges of an element differed by 0.01 e in the median, and by about 0.3 e at most, in perchlorates, where our DFT code's match a calculation with all the electrons."}, "notes": ["A Bader charge is not an oxidation state: in a salt it's usually smaller, and in an alloy it also counts how the atoms share the space.", "Our own script averages the atoms' charges, and gives any maximum of the density on a bond between two like atoms of a non-metal or metalloid to those atoms.", "The values leave out spin–orbit coupling.", "The remaining notes are on the crystal's structure and ground state.", "In our tests on five chlorides and bromides, the gap in r²SCAN with a U was up to 1.5 eV too narrow. We have tested no fluoride, whose gap may be several eV too narrow.", "r²SCAN+U+rVV10 can choose the wrong magnetic order, or give one to a crystal that really has none."], "values": {"mean_charges_e": {"Tl": 0.78, "Co": 1.31, "Br": -0.65, "F": -0.79}, "mean_basin_volumes_Å3": {"Tl": 28.4, "Co": 10.8, "Br": 32.8, "F": 13.7}}, "structure": {"cell": {"a": 12.507, "b": 3.89, "c": 7.864, "beta": 122.93}, "sites": [["Tl", "4i", 0.1723, 0, 0.7198], ["Co", "2a", 0, 0, 0], ["Br", "4i", 0.4412, 0, 0.7328], ["F", "4i", 0.1745, 0, 0.0603]], "relaxed_in": "r²SCAN+U+rVV10 (U = 2.3 eV on Co)", "starting_structure": "a calculated one from the Alexandria database"}, "ground_state": {"method": "r²SCAN+U+rVV10", "program": "our DFT code", "energy_above_hull_meV_per_atom": 70, "magnetic_order": "antiferromagnetic"}, "run_times": {"this_property": ["Our DFT code, r²SCAN+U+rVV10 single point with Bader charges (14 atoms, 120 k-points, spin-polarised): 41 s on 16 vCPUs (Intel Xeon)."]}}